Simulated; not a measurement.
{"formula": "K2LiGaF6", "space_group": "Fm-3m", "property": "relaxed structure and formation energy", "method": {"name": "r²SCAN", "program": "dft", "known_error": "On oxides and halides in our tests, it missed measured formation enthalpies by 0.07 eV per atom and volumes by 1% on average. Its competing phases and elements may have used any of our builds. Put on one zero, their energies agreed within 0.13 meV per atom in nine of ten, but about one magnetic run in fifty ended in another state."}, "notes": ["A learned potential took the relaxation's first steps, and DFT finished it. No distortion of lower symmetry was looked for, except any that an order of spins or orbitals brings, so the crystal may be unstable against one.", "The hull is built from a list of measured and predicted phases of these elements, in the same method. Most of those were relaxed by a learned potential and then loosely by DFT, which in a few left the potential's cell as it was.", "The formation energy is relative to bcc K, bcc Li, α-Ga and F₂ molecules.", "Our list of phases has no other structure of this formula, so none was compared.", "The relaxed crystal is itself among the listed phases, one from the Materials Project.", "The gap of a halide in r²SCAN is typically 25 to 35% too narrow, by our tests."], "structure": {"cell": {"a": 7.926}, "sites": [["K", "8c", 0.25, 0.25, 0.25], ["Li", "4a", 0, 0, 0], ["Ga", "4b", 0.5, 0.5, 0.5], ["F", "24e", 0.2604, 0, 0]], "relaxed_in": "r²SCAN", "before_relaxation": {"source": "a calculated one from the Materials Project", "space_group": "Fm-3m", "cell": {"a": 8.108}, "sites": [["K", "8c", 0.25, 0.25, 0.25], ["Li", "4a", 0, 0, 0], ["Ga", "4b", 0.5, 0.5, 0.5], ["F", "24e", 0.2615, 0, 0]]}}, "values": {"formation_energy_eV_per_atom": -3.12, "energy_above_hull_meV_per_atom": 0, "cohesive_energy_eV_per_atom": 4.26, "band_gap_eV": 7.59, "gap_is_direct": true, "least_direct_gap_eV": 7.59, "density_g_per_cm3": 3.59, "volume_Å3_per_atom": 12.45, "magnetic_order": "none", "dimensions_of_bonding": 3, "is_polar": false, "nearest_neighbours_Å": {"Ga–F": 1.9, "Li–F": 2.06, "K–F": 2.8}, "neighbours": {"K": "12 F at 2.80 Å [KF₁₂ cuboctahedron]", "Li": "6 F at 2.06 Å [LiF₆ octahedron]", "Ga": "6 F at 1.90 Å [GaF₆ octahedron]", "F": "1 Ga at 1.90 Å, 1 Li at 2.06 Å and 4 K at 2.80 Å"}, "shortest_distances_of_other_pairs_Å": {"K–Li": 3.43, "K–Ga": 3.43, "K–K": 3.96, "Li–Ga": 3.96}, "lowest_mixture_of_other_formulas": [{"formula": "K2GaF5", "space_group": "C2/m", "share_of_atoms": 0.8, "formation_energy_eV_per_atom": -3.066, "structure_is_by_analogy": true}, {"formula": "LiF", "space_group": "Fm-3m", "share_of_atoms": 0.2, "formation_energy_eV_per_atom": -3.171, "structure_is_from": "the Materials Project"}], "energy_above_that_mixture_meV_per_atom": -33}, "notes_on_the_results": {"notes": ["Through its 6 F, Li shares corners with 6 Ga. Through its 6 F, Ga shares corners with 6 Li. That count leaves out K.", "No moments survive from a start with parallel spins.", "The band gap is direct, at Γ."]}, "run_times": {"relaxation_and_ground_state": ["r²SCAN single point, 2 runs (10 atoms): 4 s (7×7×7 k-mesh) and 5 s (4×4×4 k-mesh, spin-polarised) on 4 vCPUs (Intel Xeon 6975P-C).", "r²SCAN relaxation (10 atoms, 4×4×4 k-mesh, 4 steps): 5 s on 4 vCPUs (Intel Xeon 6975P-C).", "r²SCAN single point with band energies, 2 runs (10 atoms, 4×4×4 k-mesh): 4 s (bands at 2 k-points) and 6 s (bands at 32 k-points) on 4 vCPUs.", "Together these used 96 vCPU-seconds."]}}